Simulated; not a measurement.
{"formula": "BaMn2(PO4)2", "space_group": "I4_1/acd", "property": "band gap", "method": {"name": "HSE06, without phonons or spin–orbit coupling", "program": "dft"}, "notes": ["Excitations within a partly filled d shell can absorb light far below this gap.", "The remaining notes are on the crystal's structure and ground state.", "r²SCAN+U can choose the wrong magnetic order, or give one to a crystal that really has none."], "structure": {"origin_choice": 2, "cell": {"a": 12.261, "c": 8.467}, "sites": [["Ba", "8a", 0, 0.25, 0.375], ["Mn", "16f", 0.1713, 0.4213, 0.125], ["P", "16e", 0.0737, 0, 0.25], ["O", "32g", -0.0002, 0.0819, 0.1625], ["O", "32g", 0.1463, 0.0652, 0.3671]], "relaxed_in": "r²SCAN+U (U = 1.7 eV on Mn)", "starting_structure": "a calculated one from the Open Quantum Materials Database"}, "values": {"band_gap_eV": 5.42, "gap_type": "direct", "valence_top_at": "Γ", "conduction_bottom_at": "Γ", "least_direct_gap_eV": 5.42, "sizes_of_the_largest_moments_within_atomic_spheres_μB": {"Mn": 4.21}}, "ground_state": {"method": "r²SCAN+U", "program": "dft", "energy_above_hull_meV_per_atom": 0, "band_gap_eV": 4.37, "magnetic_order": "antiferromagnetic"}, "notes_on_the_results": {"on_the_method": {"known_error": "We have no test on such salts of divalent manganese, and in our tests on ten ionic halides without moments, to which it gave 4 to 6 eV, HSE06 was 1.1 to 2.6 eV narrower than the measured band gap."}}, "run_times": {"this_property": ["HSE06 single point (52 atoms, 2×2×2 k-mesh, spin-polarised): 33 s on 16 vCPUs (AMD EPYC)."]}}